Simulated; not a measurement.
{"series": "Al0.75Sc0.25N with n In on cation sites, in a cell of 48 formula units, stress-free", "what_changes": "the number n", "about": "These values are gathered from the members' own records, and the series may have further members that aren't given here. A pair of members is compared in the methods that have both. The methods disagree on it if two put it in opposite orders, each by more than any stated margin, and it's otherwise too close to tell if one is within that margin. Signs are counted likewise. A percentage is null where the mean size is within the margin. Agreement between methods doesn't show that they're right.", "quantities": [{"quantity": "the rock salt phase's energy over the wurtzite phase's, in meV per formula unit", "methods_and_checks": ["DFT, from structures that the learned potential PET-MAD proposed. Each semilocal functional has its own relaxations, and any other method is a single point on those of r²SCAN+rVV10. Rock salt's cations are always quasi-random. The nearest checks against measurements follow, for r²SCAN+rVV10. The dopant's share past which rock salt is lower than wurtzite, against where it first appears in films: 33% off on 4 values (mark 25%). This missed our marks. It's 49% against 35 to 40% in AlScN, 37% against 58% in ZnMgO, and 19% against 30% in AlCrN."], "members": [{"member": "n = 0 (Al36Sc12N48)", "r²SCAN+rVV10": 157.7, "r²SCAN": 202.4, "PBEsol": 74.5, "LDA": 53.4, "HSE06": 160.3}, {"member": "n = 1 (Al35Sc12InN48)", "r²SCAN+rVV10": 174.8, "r²SCAN": 219.8, "PBEsol": 93.9, "LDA": 73.7, "HSE06": 179.9}, {"member": "n = 2 (Al34Sc12In2N48)", "r²SCAN+rVV10": 199.2, "r²SCAN": 244.6, "PBEsol": 119.1, "LDA": 100.1, "HSE06": 206.6}, {"member": "n = 4 (Al32Sc12In4N48)", "r²SCAN+rVV10": 214.6, "r²SCAN": 261.0, "PBEsol": 140.6, "LDA": 122.6, "HSE06": 228.0}, {"member": "n = 6 (Al30Sc12In6N48)", "r²SCAN+rVV10": 232.5, "r²SCAN": 279.5, "PBEsol": 164.7, "LDA": 147.8, "HSE06": 251.6}, {"member": "n = 8 (Al28Sc12In8N48)", "r²SCAN+rVV10": 236.8, "r²SCAN": 284.8, "PBEsol": 176.1, "LDA": 159.9, "HSE06": 261.8}], "agreement": {"margin": 2.0, "all methods": {"on_each_member's_sign": {"agree": 6, "disagree": 0}, "on_each_pair's_order": {"agree": 15, "disagree": 0}}, "r²SCAN against r²SCAN+rVV10": {"on_each_member's_sign": {"agree": 6, "disagree": 0}, "on_each_pair's_order": {"agree": 15, "disagree": 0}, "mean_difference": 46.1, "mean_absolute_difference_as_percent_of_the_mean_size": 22.7, "mean_absolute_difference_in_changes_between_members_as_percent_of_their_mean_size": 4.0}, "PBEsol against r²SCAN+rVV10": {"on_each_member's_sign": {"agree": 6, "disagree": 0}, "on_each_pair's_order": {"agree": 15, "disagree": 0}, "mean_difference": -74.5, "mean_absolute_difference_as_percent_of_the_mean_size": 36.7, "mean_absolute_difference_in_changes_between_members_as_percent_of_their_mean_size": 27.0}, "LDA against r²SCAN+rVV10": {"on_each_member's_sign": {"agree": 6, "disagree": 0}, "on_each_pair's_order": {"agree": 15, "disagree": 0}, "mean_difference": -93.0, "mean_absolute_difference_as_percent_of_the_mean_size": 45.9, "mean_absolute_difference_in_changes_between_members_as_percent_of_their_mean_size": 33.1}, "HSE06 against r²SCAN+rVV10": {"on_each_member's_sign": {"agree": 6, "disagree": 0}, "on_each_pair's_order": {"agree": 15, "disagree": 0}, "mean_difference": 12.1, "mean_absolute_difference_as_percent_of_the_mean_size": 6.0, "mean_absolute_difference_in_changes_between_members_as_percent_of_their_mean_size": 27.4}}}, {"quantity": "the wurtzite phase's gap, in eV", "methods_and_checks": ["DFT, from structures that the learned potential PET-MAD proposed. Each semilocal functional has its own relaxations, and any other method is a single point on those of r²SCAN+rVV10. The gap counts a defect's level. The nearest checks against measurements follow. The HSE06 gap, against AlScN, AlBN, AlYN and ZnMgO films: 12% off on 13 values (mark 10%); the changes are 39% off; 7 of 8 go the right way. This missed our marks."], "members": [{"member": "n = 0 (Al36Sc12N48)", "r²SCAN+rVV10": 3.93, "r²SCAN": 3.97, "PBEsol": 3.43, "LDA": 3.4, "HSE06": 4.81}, {"member": "n = 1 (Al35Sc12InN48)", "r²SCAN+rVV10": 3.97, "r²SCAN": 4.0, "PBEsol": 3.48, "LDA": 3.46, "HSE06": 4.84}, {"member": "n = 2 (Al34Sc12In2N48)", "r²SCAN+rVV10": 3.92, "r²SCAN": 3.95, "PBEsol": 3.42, "LDA": 3.43, "HSE06": 4.75}, {"member": "n = 4 (Al32Sc12In4N48)", "r²SCAN+rVV10": 3.67, "r²SCAN": 3.69, "PBEsol": 3.13, "LDA": 3.31, "HSE06": 4.43}, {"member": "n = 6 (Al30Sc12In6N48)", "r²SCAN+rVV10": 3.42, "r²SCAN": 3.44, "PBEsol": 2.91, "LDA": 3.08, "HSE06": 4.18}, {"member": "n = 8 (Al28Sc12In8N48)", "r²SCAN+rVV10": 3.2, "r²SCAN": 3.22, "PBEsol": 2.7, "LDA": 2.88, "HSE06": 3.95}], "agreement": {"margin": 0.03, "all methods": {"on_each_member's_sign": {"agree": 6, "disagree": 0}, "on_each_pair's_order": {"agree": 12, "disagree": 0, "too_close_to_tell": 3}}, "r²SCAN against r²SCAN+rVV10": {"on_each_member's_sign": {"agree": 6, "disagree": 0}, "on_each_pair's_order": {"agree": 13, "disagree": 0, "too_close_to_tell": 2}, "mean_difference": 0.0267, "mean_absolute_difference_as_percent_of_the_mean_size": 0.7, "mean_absolute_difference_in_changes_between_members_as_percent_of_their_mean_size": 2.5}, "PBEsol against r²SCAN+rVV10": {"on_each_member's_sign": {"agree": 6, "disagree": 0}, "on_each_pair's_order": {"agree": 14, "disagree": 0, "too_close_to_tell": 1}, "mean_difference": -0.507, "mean_absolute_difference_as_percent_of_the_mean_size": 13.7, "mean_absolute_difference_in_changes_between_members_as_percent_of_their_mean_size": 5.0}, "LDA against r²SCAN+rVV10": {"on_each_member's_sign": {"agree": 6, "disagree": 0}, "on_each_pair's_order": {"agree": 13, "disagree": 0, "too_close_to_tell": 2}, "mean_difference": -0.425, "mean_absolute_difference_as_percent_of_the_mean_size": 11.5, "mean_absolute_difference_in_changes_between_members_as_percent_of_their_mean_size": 30.0}, "HSE06 against r²SCAN+rVV10": {"on_each_member's_sign": {"agree": 6, "disagree": 0}, "on_each_pair's_order": {"agree": 13, "disagree": 0, "too_close_to_tell": 2}, "mean_difference": 0.808, "mean_absolute_difference_as_percent_of_the_mean_size": 21.9, "mean_absolute_difference_in_changes_between_members_as_percent_of_their_mean_size": 18.7}}}, {"quantity": "the barrier to uniform reversal by the layered hexagonal structure, in meV per formula unit", "methods_and_checks": ["DFT, from structures that the learned potential PET-MAD proposed. Each semilocal functional has its own relaxations, and any other method is a single point on those of r²SCAN+rVV10. A barrier is its top over the starting state, so it leaves out the larger climb from any lower structure on the way. Barriers have no measured values. The nearest checks against measurements follow, for r²SCAN+rVV10. The steepest slope of a uniform reversal's energy against its polarisation, in stress-free cells, against alloy films' coercive fields: 4.0 times as large on 9 values (mark 50%). This missed our marks. In clamped AlScN it's 6 times. Films switch by nuclei and moving walls. That slope's relative changes, against those of coercive fields: the changes are 39% off; 12 of 14 go the right way. This met our marks."], "members": [{"member": "n = 0 (Al36Sc12N48)", "r²SCAN+rVV10": 117.4, "r²SCAN": 126.8, "PBEsol": 85.4, "LDA": 79.8, "HSE06": 115.3}, {"member": "n = 1 (Al35Sc12InN48)", "r²SCAN+rVV10": 128.6, "r²SCAN": 138.1, "PBEsol": 96.0, "LDA": 90.6, "HSE06": 127.0}, {"member": "n = 2 (Al34Sc12In2N48)", "r²SCAN+rVV10": 143.1, "r²SCAN": 153.0, "PBEsol": 108.9, "LDA": 103.9, "HSE06": 141.6}, {"member": "n = 4 (Al32Sc12In4N48)", "r²SCAN+rVV10": 149.9, "r²SCAN": 160.0, "PBEsol": 117.6, "LDA": 113.0, "HSE06": 150.2}, {"member": "n = 6 (Al30Sc12In6N48)", "r²SCAN+rVV10": 156.8, "r²SCAN": 167.3, "PBEsol": 125.2, "LDA": 120.9, "HSE06": 158.8}, {"member": "n = 8 (Al28Sc12In8N48)", "r²SCAN+rVV10": 174.9, "r²SCAN": 185.8, "PBEsol": 142.7, "LDA": 138.9, "HSE06": 177.7}], "agreement": {"margin": 2.0, "all methods": {"on_each_member's_sign": {"agree": 6, "disagree": 0}, "on_each_pair's_order": {"agree": 15, "disagree": 0}}, "r²SCAN against r²SCAN+rVV10": {"on_each_member's_sign": {"agree": 6, "disagree": 0}, "on_each_pair's_order": {"agree": 15, "disagree": 0}, "mean_difference": 10.0, "mean_absolute_difference_as_percent_of_the_mean_size": 6.9, "mean_absolute_difference_in_changes_between_members_as_percent_of_their_mean_size": 2.8}, "PBEsol against r²SCAN+rVV10": {"on_each_member's_sign": {"agree": 6, "disagree": 0}, "on_each_pair's_order": {"agree": 15, "disagree": 0}, "mean_difference": -32.5, "mean_absolute_difference_as_percent_of_the_mean_size": 22.4, "mean_absolute_difference_in_changes_between_members_as_percent_of_their_mean_size": 3.9}, "LDA against r²SCAN+rVV10": {"on_each_member's_sign": {"agree": 6, "disagree": 0}, "on_each_pair's_order": {"agree": 15, "disagree": 0}, "mean_difference": -37.3, "mean_absolute_difference_as_percent_of_the_mean_size": 25.7, "mean_absolute_difference_in_changes_between_members_as_percent_of_their_mean_size": 6.1}, "HSE06 against r²SCAN+rVV10": {"on_each_member's_sign": {"agree": 6, "disagree": 0}, "on_each_pair's_order": {"agree": 15, "disagree": 0}, "mean_difference": -0.0167, "mean_absolute_difference_as_percent_of_the_mean_size": 1.2, "mean_absolute_difference_in_changes_between_members_as_percent_of_their_mean_size": 9.8}}}, {"quantity": "the barrier on the lowest free path found, in meV per formula unit", "methods_and_checks": ["DFT, from structures that the learned potential PET-MAD proposed. Each semilocal functional has its own relaxations, and any other method is a single point on those of r²SCAN+rVV10. A barrier is its top over the starting state, so it leaves out the larger climb from any lower structure on the way. On a free path the rows of atoms needn't reverse in step, so its barrier depends on the cell's size. The main method is r²SCAN+rVV10. The other methods have only the saddle that is highest in the main one. Barriers have no measured values. The nearest checks against measurements follow, for r²SCAN+rVV10. The steepest slope of a uniform reversal's energy against its polarisation, in stress-free cells, against alloy films' coercive fields: 4.0 times as large on 9 values (mark 50%). This missed our marks. In clamped AlScN it's 6 times. Films switch by nuclei and moving walls. That slope's relative changes, against those of coercive fields: the changes are 39% off; 12 of 14 go the right way. This met our marks."], "members": [{"member": "n = 0 (Al36Sc12N48)", "r²SCAN+rVV10": 75.2, "r²SCAN": 73.2, "PBEsol": 71.4, "LDA": 73.4, "HSE06": 72.3}, {"member": "n = 1 (Al35Sc12InN48)", "r²SCAN+rVV10": 78.2, "r²SCAN": 76.0, "PBEsol": 73.9, "LDA": 76.3, "HSE06": 75.1}, {"member": "n = 2 (Al34Sc12In2N48)", "r²SCAN+rVV10": 76.2, "r²SCAN": 73.5, "PBEsol": 72.4, "LDA": 75.1, "HSE06": 72.4}, {"member": "n = 4 (Al32Sc12In4N48)", "r²SCAN+rVV10": 77.2, "r²SCAN": 74.7, "PBEsol": 72.8, "LDA": 75.5, "HSE06": 73.8}, {"member": "n = 6 (Al30Sc12In6N48)", "r²SCAN+rVV10": 80.5, "r²SCAN": 77.9, "PBEsol": 76.4, "LDA": 79.6, "HSE06": 77.4}, {"member": "n = 8 (Al28Sc12In8N48)", "r²SCAN+rVV10": 76.7, "r²SCAN": 73.1, "PBEsol": 72.9, "LDA": 76.7, "HSE06": 72.3}], "agreement": {"margin": 2.0, "all methods": {"on_each_member's_sign": {"agree": 6, "disagree": 0}, "on_each_pair's_order": {"agree": 5, "disagree": 0, "too_close_to_tell": 10}}, "r²SCAN against r²SCAN+rVV10": {"on_each_member's_sign": {"agree": 6, "disagree": 0}, "on_each_pair's_order": {"agree": 5, "disagree": 0, "too_close_to_tell": 10}, "mean_difference": -2.6, "mean_absolute_difference_as_percent_of_the_mean_size": 3.4, "mean_absolute_difference_in_changes_between_members_as_percent_of_their_mean_size": 29.1}, "PBEsol against r²SCAN+rVV10": {"on_each_member's_sign": {"agree": 6, "disagree": 0}, "on_each_pair's_order": {"agree": 6, "disagree": 0, "too_close_to_tell": 9}, "mean_difference": -4.03, "mean_absolute_difference_as_percent_of_the_mean_size": 5.2, "mean_absolute_difference_in_changes_between_members_as_percent_of_their_mean_size": 14.5}, "LDA against r²SCAN+rVV10": {"on_each_member's_sign": {"agree": 6, "disagree": 0}, "on_each_pair's_order": {"agree": 6, "disagree": 0, "too_close_to_tell": 9}, "mean_difference": -1.23, "mean_absolute_difference_as_percent_of_the_mean_size": 1.6, "mean_absolute_difference_in_changes_between_members_as_percent_of_their_mean_size": 38.8}, "HSE06 against r²SCAN+rVV10": {"on_each_member's_sign": {"agree": 6, "disagree": 0}, "on_each_pair's_order": {"agree": 6, "disagree": 0, "too_close_to_tell": 9}, "mean_difference": -3.45, "mean_absolute_difference_as_percent_of_the_mean_size": 4.5, "mean_absolute_difference_in_changes_between_members_as_percent_of_their_mean_size": 30.0}}}, {"quantity": "the polarisation that reverses by the layered hexagonal structure, in μC/cm²", "methods_and_checks": ["DFT, from structures that the learned potential PET-MAD proposed. Each semilocal functional has its own relaxations, and any other method is a single point on those of r²SCAN+rVV10. The nearest checks against measurements follow, for r²SCAN+rVV10. The polarisation, against the remanent one of AlScN, AlBN, AlYN, AlGdN, GaScN and ZnMgO films: 7% off on 15 values (mark 10%); the changes are 37% off; 6 of 6 go the right way. This met our marks."], "members": [{"member": "n = 0 (Al36Sc12N48)", "r²SCAN+rVV10": 116.9, "r²SCAN": 117.3, "PBEsol": 115.6, "LDA": 116.6}, {"member": "n = 1 (Al35Sc12InN48)", "r²SCAN+rVV10": 117.6, "r²SCAN": 117.9, "PBEsol": 116.5, "LDA": 117.7}, {"member": "n = 2 (Al34Sc12In2N48)", "r²SCAN+rVV10": 117.4, "r²SCAN": 117.6, "PBEsol": 116.4, "LDA": 117.7}, {"member": "n = 4 (Al32Sc12In4N48)", "r²SCAN+rVV10": 116.9, "r²SCAN": 117.1, "PBEsol": 116.2, "LDA": 117.7}, {"member": "n = 6 (Al30Sc12In6N48)", "r²SCAN+rVV10": 116.2, "r²SCAN": 116.3, "PBEsol": 115.8, "LDA": 117.3}, {"member": "n = 8 (Al28Sc12In8N48)", "r²SCAN+rVV10": 115.9, "r²SCAN": 116.0, "PBEsol": 115.7, "LDA": 117.3}], "agreement": {"margin": 0.3, "all methods": {"on_each_member's_sign": {"agree": 6, "disagree": 0}, "on_each_pair's_order": {"agree": 7, "disagree": 2, "too_close_to_tell": 6}}, "r²SCAN against r²SCAN+rVV10": {"on_each_member's_sign": {"agree": 6, "disagree": 0}, "on_each_pair's_order": {"agree": 11, "disagree": 0, "too_close_to_tell": 4}, "mean_difference": 0.217, "mean_absolute_difference_as_percent_of_the_mean_size": 0.2, "mean_absolute_difference_in_changes_between_members_as_percent_of_their_mean_size": 17.4}, "PBEsol against r²SCAN+rVV10": {"on_each_member's_sign": {"agree": 6, "disagree": 0}, "on_each_pair's_order": {"agree": 8, "disagree": 0, "too_close_to_tell": 7}, "mean_difference": -0.783, "mean_absolute_difference_as_percent_of_the_mean_size": 0.7, "mean_absolute_difference_in_changes_between_members_as_percent_of_their_mean_size": 65.3}, "LDA against r²SCAN+rVV10": {"on_each_member's_sign": {"agree": 6, "disagree": 0}, "on_each_pair's_order": {"agree": 8, "disagree": 2, "too_close_to_tell": 5}, "mean_difference": 0.567, "mean_absolute_difference_as_percent_of_the_mean_size": 0.6, "mean_absolute_difference_in_changes_between_members_as_percent_of_their_mean_size": 99.2}}}]}